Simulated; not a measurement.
{"formula": "Na3Sr2EuBiP2", "space_group": "Amm2", "property": "refractive index and optical absorption", "method": {"name": "r²SCAN+rVV10 by independent particles, moved to HSE06's gap, without excitons, local fields, phonons or spin–orbit coupling", "program": "dft", "known_error": "Our tests don't cover a spectrum that fails its checks."}, "notes": ["The remaining notes are on the crystal's structure and ground state.", "r²SCAN can make the volume of a compound of divalent Eu 5% too small.", "r²SCAN puts europium's filled 4f states too high, so the real gap may be much wider than r²SCAN's.", "With spin–orbit coupling a gap in r²SCAN+rVV10 is usually too narrow, so it needn't be nearer the real one than the gap without.", "r²SCAN+rVV10 can choose the wrong magnetic order, or give one to a crystal that really has none."], "caution": "Some of these results are doubtful; see the notes after them.", "structure": {"cell": {"a": 4.609, "b": 13.453, "c": 7.825}, "sites": [["Na", "2a", 0, 0, 0], ["Na", "4d", 0, 0.1288, 0.3869], ["Sr", "4e", 0.5, 0.2172, 0.0388], ["Eu", "2b", 0.5, 0, 0.6894], ["Bi", "2b", 0.5, 0, 0.2611], ["P", "4d", 0, 0.1645, 0.7561]], "relaxed_in": "r²SCAN+rVV10", "starting_structure": "a calculated one from the Open Quantum Materials Database"}, "values": {"refractive_index_at_589_nm": null, "onset_of_direct_absorption_at_1_per_μm_eV": null}, "ground_state": {"method": "r²SCAN+rVV10", "program": "dft", "energy_above_hull_meV_per_atom": 58, "magnetic_order": "ferromagnetic", "kind_of_order_is_decided_in_this_method": false}, "notes_on_the_results": {"notes": ["The unshifted direct gap is under 0.15 eV. The dipoles grow as one over that gap, and a shift doesn't shrink them, so the absorption near the edge can be far too high. So none of the figures in these notes is given as a value.", "Optical spectrum by independent particles, in the DFT code with r²SCAN+rVV10, without excitons, local fields, phonons or spin–orbit coupling. Every transition is moved up by 0.89 eV, which makes the least direct gap 1.03 eV, as in HSE06. That is also its band gap.", "The transition across r²SCAN+rVV10's least direct gap, at Γ, is weak: its Kane energy 2|p|²/m is 0.31 eV, as a mean over polarisations (0.94 along a, 0.00 along b and 0.00 along c). The first one at that point whose mean Kane energy is 1 eV or more lies 1.31 eV higher.", "Averaged over polarisations, absorption reaches 1 per μm (10⁴ cm⁻¹) at 1.04 eV, which is at the band gap of 1.03 eV, and 10 per μm at 2.90 eV. At 589 nm (2.10 eV) it is 5.5 per μm.", "Some polarisation reaches 1 per μm at 1.03 eV, and at 1.55 eV all of them do, a spread of 0.51 eV. By axis, it is first reached at 1.03 eV along a, 1.54 eV along b and 1.55 eV along c.", "Up to 8 eV, the mean ε₂, smoothed by 0.1 eV, has peaks of 1.1 at 1.2 eV, 1.6 at 2.0 eV and 17 at 4.3 eV.", "With the ions held, the mean permittivity is 7.59 in the static limit, for a long-wave index of 2.75 and a birefringence of 0.073. At 589 nm the mean refractive index is 2.89 (2.84 along a, 2.93 along b and 2.89 along c), with a birefringence of 0.087. That photon's energy lies above the direct gap, so the index there is the real part of a complex one, and can change fast with the wavelength. The mean index rises by 0.1121 from 656 to 486 nm, for an Abbe number of 16.8, which doesn't count, since the crystal absorbs at or near those wavelengths.", "Sunlight (AM1.5G) offers 46.5 mA/cm² above the band gap of 1.03 eV, of which a film 500 nm thick on a mirror, with no reflection at its front, absorbs 43.9. With only the radiative loss of a perfect absorber with that gap, the film's efficiency would be 29.9%.", "The shift exceeds the gap that it corrects, so the strength of the absorption near the edge is uncertain. In a magnet one shift for all transitions is crude, and those within an ion's own shell, which colour many such crystals, are missing. With Bi, spin–orbit coupling could lower the edge by anything from almost nothing to about 1.2 eV, and no value from this spectrum is corrected for that. If p, d or f levels of Bi form a band edge, spin–orbit coupling mixes them, which can brighten a weak or forbidden transition, though not one that parity forbids, and can shrink the spread between polarisations. r²SCAN+rVV10 misplaces the f levels of Eu, so the transitions from or to them are unreliable.", "The remaining notes are on the crystal's structure and ground state.", "The magnetic order is undecided, since the lowest states are too close to rank with confidence.", "The gap depends on the order: in r²SCAN+rVV10 and on the same k-points, another state, with opposed spins and no net moment, has a gap that is 0.11 eV wider."]}, "run_times": {"this_property": ["HSE06 single point with band energies (9 atoms, 45 k-points, bands at 6 k-points, spin-polarised): 40 s on 16 vCPUs (Intel Xeon).", "r²SCAN+rVV10 single point with independent-particle optics (9 atoms, 256 k-points, 114 bands, k·p interpolation between the k-points, spin-polarised): 88 s on 16 vCPUs (Intel Xeon).", "r²SCAN+rVV10 single point with independent-particle optics (9 atoms, 256 k-points, 1 k-point for the optics, 35 empty bands, spin-polarised): 67 s on 16 vCPUs (Intel Xeon).", "Together these used 52 vCPU-minutes."]}}